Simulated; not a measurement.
{"formula": "Sr5Bi3", "space_group": "P6_3/mcm", "property": "vacancy", "of": {"defect": "Bi vacancy", "charge": 0}, "method": {"name": "r²SCAN+rVV10 supercell, relaxed in a fixed cell", "program": "dft", "known_error": "In 25 pure metals the vacancy's energy was 0.3 eV from the measured one on average and up to 1.1 eV off; no alloy or metallic compound was checked, and of magnetic compounds only two oxides, whose O vacancies were 0.3 and 0.9 eV too high."}, "notes": ["It is in a ferromagnetic supercell of 48 atoms that repeats every 9.7 Å.", "In the compound the chemical potential of Bi is at most its element's, and wherever it is lower, the vacancy costs less by as much.", "The values leave out spin–orbit coupling."], "caution": "The crystal's structure or ground state is in some doubt; see the notes after the results.", "values": {"formation_energy_with_its_atom_put_in_its_element_eV": 3.62, "the_same_with_no_atom_moved_eV": 3.78, "element_as": "rhombohedral Bi (space group R-3m)", "change_of_net_moment_muB": 0.6}, "structure": {"cell": {"a": 9.672, "c": 7.479}, "sites": [["Sr", "4d", "1/3", "2/3", 0], ["Sr", "6g", 0.2518, 0, 0.25], ["Bi", "6g", 0.6097, 0, 0.25]], "relaxed_in": "r²SCAN+rVV10", "starting_structure": "a calculated one from the Materials Project"}, "ground_state": {"method": "r²SCAN+rVV10", "program": "dft", "energy_above_hull_meV_per_atom": 0, "magnetic_order": "ferromagnetic", "kind_of_order_is_decided_in_this_method": false}, "notes_on_the_results": {"notes": ["Relaxing moves the nearest atoms: 9 Sr by between 0.16 Å inwards and 0.19 Å outwards.", "A learned potential (PET-OMat) gave DFT its first guess, and found no other low minimum by pushing the atoms around this vacancy.", "The remaining notes are on the crystal's structure and ground state.", "The magnetic order is undecided, since a rougher run with opposed spins, which are slight within the atomic spheres, ended near or below parallel spins and wasn't followed up. DFT often gives a metal weak moments that the real one lacks, so this one's may not be real."]}, "run_times": {"this_property": ["The learned potential PET-OMat, relaxations of a supercell with a vacancy (47 atoms, 1 defect position): 31 s on 16 vCPUs (AMD EPYC).", "r²SCAN+rVV10 relaxation in a fixed cell, 2 runs (18 k-points, spin-polarised, 4 steps): 77 s (47 atoms) and 1.8 min (48 atoms) on 16 vCPUs.", "r²SCAN+rVV10 single point, 4 runs (spin-polarised): from 9 s (16 atoms, 54 k-points) to 4.1 min (47 atoms, 108 k-points) on 16 vCPUs, summing to 6.0 min.", "Together these used 2.6 vCPU-hours.", "Its runs, timed or not, include those on the perfect crystal, but not any shared ones behind its element's energy."]}}